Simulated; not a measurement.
{"formula": "C6H10NNaO9S", "space_group": "P-1", "property": "electric field gradients and quadrupole couplings", "method": {"name": "r²SCAN+rVV10", "program": "dft", "known_error": "In our tests on 74 crystals, 83 quadrupole couplings of various elements lay typically 10% from the measured ones, and within 25% four times in five, though small ones can be far off."}, "notes": ["The gradients are for atoms at rest. Vzz is the tensor's principal value of largest size. A coupling is the size of eQVzz/h, for the isotope's tabulated quadrupole moment Q (Stone, IAEA, INDC(NDS)-0833, 2021). A site's number counts its element's sites in the structure's order.", "Our tests had no ²H, and no ¹⁴N in a molecule. Where water or a CH₃, NH₃ or NH₄ group turns, a measured coupling is an average, and can be far smaller.", "The remaining notes are on the crystal's structure and ground state.", "The gap in r²SCAN+rVV10 is typically 20 to 30% too narrow, by our tests."], "caution": "Some of these results are doubtful; see the notes after them.", "structure": {"cell": {"a": 5.352, "b": 7.835, "c": 12.513, "alpha": 95.85, "beta": 94.92, "gamma": 96.77}, "sites": [["Na", "2i", 0.0707, 0.2867, 0.166], ["C", "2i", 0.2271, 0.844, 0.3954], ["C", "2i", 0.3102, 0.778, 0.301], ["C", "2i", 0.3443, 0.8188, 0.4967], ["C", "2i", 0.3617, 0.3436, 0.5994], ["C", "2i", 0.445, 0.275, 0.5029], ["C", "2i", 0.4838, 0.3176, 0.6964], ["O", "2i", 0.131, 0.7378, 0.0154], ["O", "2i", 0.1387, 0.397, 0.4077], ["O", "2i", 0.1877, 0.5086, 0.7917], ["O", "2i", 0.2441, 0.8878, 0.581], ["O", "2i", 0.2583, 0.9123, 0.7934], ["O", "2i", 0.308, 0.0875, 0.0711], ["O", "2i", 0.2941, 0.2547, 0.874], ["O", "2i", 0.367, 0.2349, 0.3181], ["O", "2i", 0.3869, 0.4972, 0.1194], ["N", "2i", 0.3079, 0.3048, 0.4046], ["H", "2i", -0.0179, 0.7252, 0.0554], ["H", "2i", 0.0684, 0.9182, 0.3952], ["H", "2i", 0.2319, 0.6503, 0.0393], ["H", "2i", 0.2156, 0.7992, 0.2243], ["H", "2i", 0.2027, 0.4171, 0.5963], ["H", "2i", 0.2518, 0.965, 0.0459], ["H", "2i", 0.2497, 0.0353, 0.8105], ["H", "2i", 0.3207, 0.8684, 0.653], ["H", "2i", 0.346, 0.1426, 0.0074], ["H", "2i", 0.4106, 0.8949, 0.8386], ["S", "2i", 0.3861, 0.406, 0.8193]], "relaxed_in": "r²SCAN+rVV10", "starting_structure": "a measured one from the Crystallography Open Database"}, "values": {"sites": {"Na": {"Vzz_1e21_V_per_m2": 0.53, "asymmetry": 0.81, "Vzz_axis": "at 77° to its shortest bond (to O)", "isotope": "23Na", "quadrupole_coupling_size_MHz": 1.33, "highest_NQR_line_MHz": 0.735}, "C1": {"Vzz_1e21_V_per_m2": 2.2, "asymmetry": 0.44}, "C2": {"Vzz_1e21_V_per_m2": 3.69, "asymmetry": 0.17}, "C3": {"Vzz_1e21_V_per_m2": -3.36, "asymmetry": 0.49}, "C4": {"Vzz_1e21_V_per_m2": 3.36, "asymmetry": 0.39}, "C5": {"Vzz_1e21_V_per_m2": 2.8, "asymmetry": 0.42}, "C6": {"Vzz_1e21_V_per_m2": -1.66, "asymmetry": 0.25}, "O1": {"Vzz_1e21_V_per_m2": -13.3, "asymmetry": 0.82, "isotope": "17O", "quadrupole_coupling_size_MHz": 8.22, "highest_NQR_line_MHz": 2.24}, "O2": {"Vzz_1e21_V_per_m2": -21.7, "asymmetry": 0.71, "isotope": "17O", "quadrupole_coupling_size_MHz": 13.4, "highest_NQR_line_MHz": 3.73}, "O3": {"Vzz_1e21_V_per_m2": 11.9, "asymmetry": 0.12, "isotope": "17O", "quadrupole_coupling_size_MHz": 7.37, "highest_NQR_line_MHz": 2.2}, "O4": {"Vzz_1e21_V_per_m2": 14.5, "asymmetry": 0.33, "isotope": "17O", "quadrupole_coupling_size_MHz": 8.95, "highest_NQR_line_MHz": 2.63}, "O5": {"Vzz_1e21_V_per_m2": -12.9, "asymmetry": 0.85, "isotope": "17O", "quadrupole_coupling_size_MHz": 8.01, "highest_NQR_line_MHz": 2.17}, "O6": {"Vzz_1e21_V_per_m2": -13.7, "asymmetry": 0.85, "isotope": "17O", "quadrupole_coupling_size_MHz": 8.5, "highest_NQR_line_MHz": 2.3}, "O7": {"Vzz_1e21_V_per_m2": 12.8, "asymmetry": 0.18, "isotope": "17O", "quadrupole_coupling_size_MHz": 7.9, "highest_NQR_line_MHz": 2.35}, "O8": {"Vzz_1e21_V_per_m2": -20.7, "asymmetry": 0.88, "isotope": "17O", "quadrupole_coupling_size_MHz": 12.8, "highest_NQR_line_MHz": 3.46}, "O9": {"Vzz_1e21_V_per_m2": 12.3, "asymmetry": 0.03, "isotope": "17O", "quadrupole_coupling_size_MHz": 7.6, "highest_NQR_line_MHz": 2.28}, "N": {"Vzz_1e21_V_per_m2": -2.17, "asymmetry": 0.36, "isotope": "14N", "quadrupole_coupling_size_MHz": 1.07, "highest_NQR_line_MHz": 0.899}, "H1": {"Vzz_1e21_V_per_m2": 3.59, "asymmetry": 0.12, "isotope": "2H", "quadrupole_coupling_size_MHz": 0.248, "highest_NQR_line_MHz": 0.194}, "H2": {"Vzz_1e21_V_per_m2": 2.77, "asymmetry": 0.07, "isotope": "2H", "quadrupole_coupling_size_MHz": 0.192, "highest_NQR_line_MHz": 0.147}, "H3": {"Vzz_1e21_V_per_m2": 3.68, "asymmetry": 0.1, "isotope": "2H", "quadrupole_coupling_size_MHz": 0.254, "highest_NQR_line_MHz": 0.197}, "H4": {"Vzz_1e21_V_per_m2": 2.83, "asymmetry": 0.06, "isotope": "2H", "quadrupole_coupling_size_MHz": 0.195, "highest_NQR_line_MHz": 0.149}, "H5": {"Vzz_1e21_V_per_m2": 2.77, "asymmetry": 0.03, "isotope": "2H", "quadrupole_coupling_size_MHz": 0.191, "highest_NQR_line_MHz": 0.145}, "H6": {"Vzz_1e21_V_per_m2": 3.33, "asymmetry": 0.12, "isotope": "2H", "quadrupole_coupling_size_MHz": 0.23, "highest_NQR_line_MHz": 0.18}, "H7": {"Vzz_1e21_V_per_m2": 3.73, "asymmetry": 0.11, "isotope": "2H", "quadrupole_coupling_size_MHz": 0.258, "highest_NQR_line_MHz": 0.201}, "H8": {"Vzz_1e21_V_per_m2": 3.05, "asymmetry": 0.07, "isotope": "2H", "quadrupole_coupling_size_MHz": 0.211, "highest_NQR_line_MHz": 0.162}, "H9": {"Vzz_1e21_V_per_m2": 3.96, "asymmetry": 0.1, "isotope": "2H", "quadrupole_coupling_size_MHz": 0.274, "highest_NQR_line_MHz": 0.212}, "H10": {"Vzz_1e21_V_per_m2": 3.36, "asymmetry": 0.12, "isotope": "2H", "quadrupole_coupling_size_MHz": 0.232, "highest_NQR_line_MHz": 0.181}, "S": {"Vzz_1e21_V_per_m2": 1.77, "asymmetry": 0.49, "isotope": "33S", "quadrupole_coupling_size_MHz": 2.97, "highest_NQR_line_MHz": 1.55}}}, "ground_state": {"method": "r²SCAN+rVV10", "program": "dft", "energy_above_hull_meV_per_atom": 244, "magnetic_order": "none"}, "notes_on_the_results": {"notes": ["Where the asymmetry is near 1, Vzz's sign and axis say little.", "The remaining notes are on the crystal's structure and ground state.", "Its volume ends 7% smaller than in the measured structure from which it began. The calculation leaves out thermal and zero-point expansion."]}, "run_times": {"this_property": ["r²SCAN+rVV10 single point with electric field gradients (56 atoms, 80 k-points): 30 s on 16 vCPUs (AMD EPYC)."]}}